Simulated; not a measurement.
{"step": "cyclo[CCHCHCHCH]* → CHCHCHCHC*", "face": "NiAl(110)", "about": "Part of a network of reactions for the thermal atomic layer deposition of NiAl on itself. The slab was cut from the crystal at rev-vdW-DF2's lattice (a = 2.881 Å), and is 6.2 Å thick, with its lowest 50% of atoms held and Al and Ni outermost. In rev-vdW-DF2 it had the lowest surface energy of 8 endings of 5 low-index faces that aren't polar, each in its smallest cell, at chemical potentials midway between those of the film's equilibria with its two neighbouring solids. In rev-vdW-DF2's tests of this slab with Cl, CO and an adatom, a finer k-mesh than the energies' moved an energy of adsorption by up to 0.02 eV (1.2%), a wider cell (where the site was the same) by 0.01 eV (1.1%), and more held layers by 0.04 eV (2.9%), where the percentages are of those energies' mean size.", "method": "Plane-wave PAW DFT in our DFT code. rev-vdW-DF2 made the structures and vibrations, from starts that learned potentials proposed, and r²SCAN+rVV10, optB88-vdW and RPBE are single points on those structures. optB88-vdW is close kin to rev-vdW-DF2, so their agreement shows little, and RPBE has no dispersion, so it binds large fragments too weakly. A star marks what is adsorbed. Each fragment is alone in its cell on a clean face, where a film that grows is crowded and rough. Energies are electronic, with no zero-point energy unless they say so. The slab is Al32Ni32, with its lowest 32 atoms held, in a cell of 0.94 nm² by 22.5 Å, with a dipole correction. Its k-mesh is 2×2 shifted for structures and 3×3 for energies, which are extrapolated from a Gaussian smearing of 0.2 eV. Each energy had a search for lower electronic states. rev-vdW-DF2's also tested for a magnet, and the other methods have spin only where it found one. Wavenumbers are with the slab held still, so by the reduced mass the stretch of a bond to one of its atoms is too low, by up to about half where that atom is much the lighter. Reactants and products are each at their lowest found, and apart, from runs that aren't among those timed here. Atoms count as bonded within 1.22 times the sum of their covalent radii plus 0.1 Å, and hollows of different stacking aren't told apart.", "search": "The learned potential PET-MAD began 18 scans and 40 guesses with the bonds half made, and refined the lowest, which it also tried at 24 other places. Another learned potential climbed from 32 copies of the lowest tops. DFT tried 3 of the lowest paths, and a lower one may exist. Moves between sites and conformers are taken to be faster than the step. One calculator jumped between all these structures, which is the likely cause of any warning on its trajectory's energy.", "known_errors": ["Against 15 barriers of small molecules on Ru, Rh, Ir and NiAl, derived from measurements (three are those of functionals that match molecular beams, one of them RPBE), the mean absolute error was 0.41 eV (46% of the mean size) in rev-vdW-DF2, 0.50 (55%) in r²SCAN+rVV10, 0.35 (39%) in optB88-vdW and 0.16 (18%) in RPBE. On average rev-vdW-DF2 put the 7 from the gas 0.56 eV (77%) too low, the 5 splittings on the surface 0.29 eV (31%) too low and the 3 recombinations 0.28 eV (22%) too high. In rev-vdW-DF2, 29 differences between them of over 0.2 eV (0.87 on average) were 58% off, and 86% had the right sign. So rev-vdW-DF2 missed our pass mark (0.2 eV and 25%, with differences under 50% off and 85% right in sign). RPBE met it. Trends between faces are barely tested. No measured case had a halogen, a precursor or a large ligand, or was on Mo or a silicide.", "A random 162 steps were searched again on PET-MAD alone, about three times as hard and from another seed. In rev-vdW-DF2 its top was over 0.1 eV lower (about 14% of a typical barrier) in 24, and that much higher in 11. Only 10 of the lower ones were converged saddles that lead to the products, and those were at most 0.5 eV lower.", "As a test of the program alone, VASP made r²SCAN+rVV10 single points on the same structures for 1099 steps of smaller fragments without spin. Its barriers differed from our DFT code's by a mean 0.004 eV (0.6% of their mean size), and by at most 0.03."], "outcome": "The top is a saddle that was converged on DFT's forces, with a negative curvature along its mode. DFT relaxations from its two sides gave the structures before and after it. Those could stop at 0.05 eV/Å, so either may be a shelf and no true minimum.", "top_above_the_reactants_eV": {"rev-vdW-DF2": 1.16, "r²SCAN+rVV10": 1.16, "optB88-vdW": 1.19, "RPBE": 1.22, "range": "0.06 eV, 5% of their mean size (0.03 eV without RPBE)"}, "reaction_energy_eV": {"rev-vdW-DF2": 0.27, "r²SCAN+rVV10": 0.12, "optB88-vdW": 0.27, "RPBE": 0.19, "range": "0.15 eV, 71% of their mean size (0.15 eV without RPBE)", "signs": "agree"}, "rates": {"about": "By transition-state theory, at kT/h over the highest in free energy of the top and the two sides, with no tunnelling, diffusion or count of equivalent paths. Where two fragments meet, a constant is per site, and is to be multiplied by both coverages. The adsorbate's atoms vibrate harmonically on a rigid slab, with imaginary modes and those under 50 cm⁻¹ raised to that, which understates the entropy of what is loosely bound.", "°C": [200, 300, 400], "forward": {"rev-vdW-DF2_zero_point_change_to_the_top_eV": -0.07, "rev-vdW-DF2_prefactor_over_the_top_at_300_°C_per_s": "4.6e+12", "log10_rate_constant_per_s": {"rev-vdW-DF2": [1.0, 3.1, 4.6], "r²SCAN+rVV10": [1.0, 3.1, 4.5], "optB88-vdW": [0.7, 2.8, 4.3], "RPBE": [0.3, 2.5, 4.1], "range": [0.7, 0.6, 0.5], "range_without_RPBE": [0.3, 0.3, 0.3]}}, "backward": {"rev-vdW-DF2_zero_point_change_to_the_top_eV": -0.01, "rev-vdW-DF2_prefactor_over_the_top_at_300_°C_per_s": "3.6e+12", "log10_rate_constant_per_s": {"rev-vdW-DF2": [3.1, 4.8, 6.0], "r²SCAN+rVV10": [1.6, 3.5, 4.9], "optB88-vdW": [2.9, 4.6, 5.8], "RPBE": [1.7, 3.6, 5.0], "range": [1.5, 1.3, 1.1], "range_without_RPBE": [1.5, 1.3, 1.1]}}}, "in_rev-vdW-DF2": {"apart": {"cyclo[CCHCHCHCH]*": "C to 1 Al; C to 1 Ni (×2)", "CHCHCHCHC*": "C to 2 Al and 2 Ni; C to 1 Al and 2 Ni; H to 1 Ni"}, "along_the_path": {"before": {"eV_against_the_top_on_the_structures_mesh": -1.21, "parting_C1–C2_Å": 1.46, "bonded": "C to 1 Al; C to 1 Ni (×2)"}, "top": {"eV_against_the_top_on_the_structures_mesh": 0.0, "parting_C1–C2_Å": 2.08, "bonded": "C to 1 Al and 2 Ni; C to 1 Al and 1 Ni; C to 1 Al; C to 1 Ni"}, "after": {"eV_against_the_top_on_the_structures_mesh": -0.53, "parting_C1–C2_Å": 2.81, "bonded": "C to 1 Al and 2 Ni; C to 1 Al and 1 Ni (×2); C to 1 Al"}}, "at_the_top": {"bonds_to_the_slab_Å": {"C1–Ni(s)": [1.96, 2.18], "C1–Al(s)": [1.99], "C2–Ni(s)": [1.95], "C2–Al(s)": [2.28], "C4–Al(s)": [2.5], "C8–Ni(s)": [2.14]}, "own_bonds_Å": {"C2–H3": 1.1, "C2–C4": 1.47, "C4–H5": 1.09, "C4–C6": 1.38, "C6–H7": 1.09, "C1–C8": 1.41, "C6–C8": 1.45, "C8–H9": 1.09}, "bader_charge_e": -1.6, "bader_charges_e": {"C1": -0.86, "C2": -0.57, "H3": 0.05, "C4": -0.17, "H5": 0.06, "C6": -0.12, "H7": 0.05, "C8": -0.1, "H9": 0.05}, "work_function_eV": {"clean": 4.89, "with_it": 4.26}, "d_band_centre_of_the_bonded_atoms_when_clean_eV": -1.53, "largest_move_of_a_slab_atom_Å": 0.2, "wavenumbers_cm-1": "344i 105 154 219 235 314 397 486 527 614 678 734 749 800 881 1003 1015 1082 1129 1158 1332 1349 1464 2984 3048 3061 3088", "structure_Å": "C1 0.00 0.00 1.25; C2 1.98 0.47 1.64; H3 2.00 1.35 2.30; C4 2.28 -0.81 2.30; H5 3.27 -1.00 2.73; C6 1.25 -1.71 2.44; H7 1.38 -2.69 2.90; C8 -0.03 -1.21 1.97; H9 -0.94 -1.59 2.44; Al(s) -1.43 0.83 0.13; Ni(s) 1.19 0.77 -0.11; Ni(s) -0.44 -1.68 -0.08; Al(s) 3.64 0.74 0.10; Al(s) 2.10 -1.72 -0.02"}}, "run_times": ["a search for a fragment's poses with the learned potential PET-MAD (73 atoms): 171 s on 16 vCPUs (AMD EPYC).", "a search for a step's saddles with the learned potential PET-MAD (73 atoms): 287 s on 16 vCPUs (AMD EPYC).", "rev-vdW-DF2 search for a saddle and its ends in our DFT code, with the learned potential PET-MAD choosing the steps (73 atoms): 353 s on 16 vCPUs (AMD EPYC).", "rev-vdW-DF2 relaxation of a slab in our DFT code (64 atoms): 23 s on 16 vCPUs (AMD EPYC).", "rev-vdW-DF2 single point on a slab in our DFT code, with a search for lower electronic states, 3 runs (64 to 73 atoms): 11 to 160 s each on 16 vCPUs (AMD EPYC).", "r²SCAN+rVV10 single point on a slab in our DFT code, with a search for lower electronic states, 2 runs (64 to 73 atoms): 71 to 73 s each on 16 vCPUs (AMD EPYC).", "optB88-vdW single point on a slab in our DFT code, with a search for lower electronic states, 2 runs (64 to 73 atoms): 18 to 24 s each on 16 vCPUs (AMD EPYC).", "RPBE single point on a slab in our DFT code, with a search for lower electronic states, 2 runs (64 to 73 atoms): 17 to 18 s each on 16 vCPUs (AMD EPYC).", "searches for saddles and their ends with a learned potential, and not DFT (73 atoms): 14 s on one shared H100.", "rev-vdW-DF2 force constants of an adsorbate by finite differences in our DFT code, 2 runs (73 atoms): 187 to 216 s each on 16 vCPUs (AMD EPYC)."]}